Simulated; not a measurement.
{"formula": "Mn4N", "space_group": "Pm-3m", "property": "orbital make-up of the electronic states", "method": {"name": "r²SCAN, with Löwdin's projections of the states", "program": "our DFT code", "known_error": "In our tests on 61 crystals, our DFT code and VASP agreed within 0.05 eV on a centre and 1 point on a share nine times in ten, but another choice of orbitals often changes a share by 10 to 60% of itself, and typically moves a centre by 0.1 eV, or by 0.3 for an early metal's d and 0.7 for a metal's p."}, "notes": ["Our DFT code projects the states on free atoms' orbitals, made orthogonal by Löwdin's method, and our own script averages over energy, so counts and shares are approximate.", "A shell's centre is the mean energy of the middle 80% of its filled states, over all its element's atoms, and its marks are the means around their 10% and 90% points. Its count includes its share of the bonds, so a formally empty shell has one too.", "What a shell has below the lowest energy that is counted, as in the 2s bands of N, O and F, is left out, so its count can be short.", "Energies are from the Fermi level, and states are counted down to −12 eV. A shell may have gaps between its marks, so its centre is a mean and needn't be a level. Weight in a distant band can pull a mark far out, and the centre too.", "Densities of states are of both spins, and are converged to about 5%, except beside narrow peaks and in dips. Those at the Fermi level are averaged over about 0.1 eV, so beside a steep edge they take in its tail.", "The rest of the states lies in shells that aren't named, such as most elements' outer s, or in no orbital, as between the atoms. Most metals' empty p shells aren't projected on, so their neighbours' counts and shares take in part of that weight.", "The remaining notes are on the crystal's structure and ground state.", "r²SCAN can give a metal moments that are too large, or that the real one lacks, and can choose the wrong order.", "r²SCAN's large moments on Mn made several metals' volumes over 5% too large in our tests."], "caution": "The crystal's structure or ground state is in some doubt; see the notes after the results.", "values": {"filled_shells": {"Mn 3d": {"electrons_per_atom": 5.6, "centre_eV": -3.5, "lower_mark_eV": -5.4, "upper_mark_eV": -1.3}, "N 2p": {"electrons_per_atom": 4.4, "centre_eV": -6.46, "lower_mark_eV": -8.0, "upper_mark_eV": -2.9}}, "states_at_the_fermi_level_per_eV_per_atom": 0.44, "mean_states_per_eV_per_atom_in_ranges_from_the_fermi_level": {"−1.5 to 0 eV": 0.52, "−0.3 to 0 eV": 0.33, "0 to 0.3 eV": 0.57, "0 to 1.5 eV": 1.2}, "shares_at_the_fermi_level_percent": {"Mn 3d": 84, "N 2p": 2, "the rest": 14}, "states_at_the_fermi_level_per_eV_per_atom_of_its_element": {"Mn 3d": 0.46, "N 2p": 0.045}}, "structure": {"cell": {"a": 3.973}, "sites": [["Mn", "1a", 0, 0, 0], ["Mn", "3c", 0, 0.5, 0.5], ["N", "1b", 0.5, 0.5, 0.5]], "relaxed_in": "r²SCAN", "starting_structure": "a calculated one from the Materials Project"}, "ground_state": {"method": "r²SCAN", "program": "our DFT code", "energy_above_hull_meV_per_atom": 0, "magnetic_order": "ferrimagnetic"}, "notes_on_the_results": {"notes": ["Within 1.5 eV of the Fermi level the density of states, per eV and atom and averaged over about 0.1 eV, is highest (1.75) at +0.80 eV. Within 1.5 eV of the Fermi level it is lowest (0.23) at −0.55 eV.", "The remaining notes are on the crystal's structure and ground state.", "Learned potentials relaxed some other structures of this formula and put them higher, and DFT didn't calculate them, so one may still be lower."]}, "run_times": {"this_property": ["Our DFT code, r²SCAN single point with density of states (5 atoms, 9×9×9 k-mesh, 17×17×17 k-mesh for the density of states, spin-polarised): 38 s on 4 vCPUs (Intel Xeon)."]}}